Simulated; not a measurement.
{"formula": "SrYSi3", "space_group": "Cmcm", "property": "orbital make-up of the electronic states", "method": {"name": "r²SCAN, with Löwdin's projections of the states", "program": "our DFT code", "known_error": "In our tests on 61 crystals, our DFT code and VASP agreed within 0.05 eV on a centre and 1 point on a share nine times in ten, but another choice of orbitals often changes a share by 10 to 60% of itself, and typically moves a centre by 0.1 eV, or by 0.3 for an early metal's d and 0.7 for a metal's p."}, "notes": ["Our DFT code projects the states on free atoms' orbitals, made orthogonal by Löwdin's method, and our own script averages over energy, so counts and shares are approximate.", "A shell's centre is the mean energy of the middle 80% of its filled states, over all its element's atoms, and its marks are the means around their 10% and 90% points. Its count includes its share of the bonds, so a formally empty shell has one too.", "Energies are from the Fermi level, and states are counted down to −17 eV. A shell may have gaps between its marks, so its centre is a mean and needn't be a level. Weight in a distant band can pull a mark far out, and the centre too.", "Densities of states are of both spins, and are converged to about 5%, except beside narrow peaks and in dips. Those at the Fermi level are averaged over about 0.1 eV, so beside a steep edge they take in its tail.", "The rest of the states lies in shells that aren't named, such as most elements' outer s, or in no orbital, as between the atoms. Most metals' empty p shells aren't projected on, so their neighbours' counts and shares take in part of that weight.", "The empty d shell of Sr is projected on for the shares, and not for the counts.", "The d shells of Sr and Y are wide enough to take in part of the neighbours' states, so their weight in the filled states and at the Fermi level can be too high."], "values": {"filled_shells": {"Y 4d": {"electrons_per_atom": 2.2, "centre_eV": -2.06, "lower_mark_eV": -6.8, "upper_mark_eV": -0.3}, "Si 3p": {"electrons_per_atom": 3.2, "centre_eV": -3.59, "lower_mark_eV": -7.9, "upper_mark_eV": -1.2}}, "states_at_the_fermi_level_per_eV_per_atom": 0.47, "mean_states_per_eV_per_atom_in_ranges_from_the_fermi_level": {"−1.5 to 0 eV": 0.39, "−0.3 to 0 eV": 0.46, "0 to 0.3 eV": 0.44, "0 to 1.5 eV": 0.47}, "shares_at_the_fermi_level_percent": {"Y 4d": 33, "Si 3p": 32, "Sr 4d": 21, "the rest": 14}, "states_at_the_fermi_level_per_eV_per_atom_of_its_element": {"Sr 4d": 0.5, "Y 4d": 0.77, "Si 3p": 0.25}}, "structure": {"cell": {"a": 4.526, "b": 24.854, "c": 3.93}, "sites": [["Sr", "4c", 0, 0.0729, 0.25], ["Y", "4c", 0, 0.7964, 0.25], ["Si", "4c", 0, 0.3774, 0.25], ["Si", "4c", 0, 0.4746, 0.25], ["Si", "4c", 0, 0.6796, 0.25]], "relaxed_in": "r²SCAN", "starting_structure": "a calculated one from the Alexandria database"}, "ground_state": {"method": "r²SCAN", "program": "our DFT code", "energy_above_hull_meV_per_atom": 35, "magnetic_order": "none"}, "notes_on_the_results": {"notes": ["Within 1.5 eV of the Fermi level the density of states, per eV and atom and averaged over about 0.1 eV, is highest (0.69) at +0.75 eV. Within 1.5 eV of the Fermi level it is lowest (0.31) at −1.10 eV."]}, "run_times": {"this_property": ["Our DFT code, r²SCAN single point with density of states, 2 runs (10 atoms, 576 k-points, 3,825-point k-mesh for the density of states): 37 s each on 16 vCPUs (AMD EPYC).", "Of these, the runs added for the analysis of the shells (methods run: r²SCAN) used 9.9 vCPU-minutes.", "Of these, the runs added for the analysis of the Fermi level (methods run: r²SCAN) used 9.9 vCPU-minutes.", "A calculation may also rest on runs that weren't added for it."]}}